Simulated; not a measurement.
{"step": "AlI3* → AlI2* + I*", "covered_by": "(MeCp)*, 5 in the cell, or 2.5 a nm²", "abbreviations": {"MeCp": "methylcyclopentadienyl, C6H7"}, "face": "Al₃Sc(111)", "about": "Part of a network of reactions for the thermal atomic layer deposition of Al3Sc on itself. The slab was cut from the crystal at rev-vdW-DF2's lattice (a = 4.094 Å), and is 7.3 Å thick, with its lowest 50% of atoms held and Al and Sc outermost. In rev-vdW-DF2 it had the lowest surface energy of 9 endings of 5 low-index faces that aren't polar, each in its smallest cell, at chemical potentials midway between those of the film's equilibria with its two neighbouring solids. In rev-vdW-DF2's tests of this slab with Cl, CO and an adatom, a finer k-mesh than the energies' moved an energy of adsorption by up to 0.03 eV (2.3%), a wider cell (where the site was the same) by 0.04 eV (2.8%), and more held layers by 0.11 eV (7.6%), where the percentages are of those energies' mean size.", "method": "Plane-wave PAW DFT in our DFT code. rev-vdW-DF2 made the structures and vibrations, from starts that learned potentials proposed, and r²SCAN+rVV10, optB88-vdW and RPBE are single points on those structures. optB88-vdW is close kin to rev-vdW-DF2, so their agreement shows little. RPBE has no dispersion, so it binds large fragments too weakly, to the slab and to each other. A star marks what is adsorbed. Energies are electronic, with no zero-point energy unless they say so. PET-MAD ran with D3 dispersion. The slab is Al84Sc28, with its lowest 56 atoms held, in a cell of 2.03 nm² by 25 Å, with a dipole correction. Its k-mesh is 2×2 shifted for structures and 2×2 shifted for energies, which are extrapolated from a Gaussian smearing of 0.2 eV. Each energy had a search for lower electronic states. rev-vdW-DF2's also tested for a magnet, and the other methods have spin only where it found one. In a bond or a structure the slab's atoms are marked (s) and the layer's (l), and z is from the slab's highest atom under the layer alone. Atoms count as bonded within 1.22 times the sum of their covalent radii plus 0.1 Å, and hollows of different stacking aren't told apart. Wavenumbers are with the slab held still, so by the reduced mass the stretch of a bond to one of its atoms is too low, by up to about half where that atom is much the lighter. The layer is held still too, so the stretch of a heavy atom's bond to one of its light atoms can be several times too low. The layer's copies are spectators, and whatever the equation names is added to them. Every structure has that same count, which stay whole on the slab but are arranged anew, and its energy is taken against the layer alone, as its own search arranged it, which needn't be the lowest way. What is added can squeeze the spectators into the rest of a small cell, which can cost more than on a wide face at this coverage. Only a metal atom that is added, bare or in a complex, may bond to spectators, and not if one of its ligands is their like. Any other bond to one counts as another species, and so as another step. Whether such a layer would form, or last at a process's temperature, isn't tested here. Each reactant and product is at its lowest found, in a cell of its own with the whole layer. But AlI3* was sought by landing the free molecule, so a lower form may lie behind a barrier. A path may pass through such a form, and the values still count from the given one.", "the_layer_alone_in_rev-vdW-DF2": {"copies_by_their_bonds": {"C to 1 Sc (×5)": 5}, "it_rebuilds_the_face": "It moves atoms of the slab by up to about 1.3 Å."}, "search": "The learned potential PET-MAD began 18 scans and 40 guesses with the bonds half made, tried tops in 64 further arrangements of the spectators, and refined the lowest. DFT tried 3 of its lowest paths, and a lower one may exist. Moves between sites, of the spectators too, are taken to be faster than the step.", "known_errors": ["Against 15 barriers of small molecules on Ru, Rh, Ir and NiAl, derived from measurements (three are those of functionals that match molecular beams, one of them RPBE), the mean absolute error was 0.41 eV (46% of the mean size) in rev-vdW-DF2, 0.50 (55%) in r²SCAN+rVV10, 0.35 (39%) in optB88-vdW and 0.16 (18%) in RPBE. On average rev-vdW-DF2 put the 7 from the gas 0.56 eV (77%) too low, the 5 splittings on the surface 0.29 eV (31%) too low and the 3 recombinations 0.28 eV (22%) too high. In rev-vdW-DF2, 29 differences between them of over 0.2 eV (0.87 on average) were 58% off, and 86% had the right sign. So rev-vdW-DF2 missed our pass mark (0.2 eV and 25%, with differences under 50% off and 85% right in sign). RPBE met it. Trends between faces are barely tested. No measured case had a halogen, a precursor or a large ligand, or was on Mo or a silicide.", "In all 26 whole reactions that were checked against tabulated enthalpies (of metal halides, carbonyls and RuO₄), all four methods put the way from the gaseous precursor to the film too far uphill, by a mean 1.6 to 1.9 eV a molecule (47% to 57% of the mean size). Their spread doesn't show this error, and how it's shared among the steps is unknown.", "That check is of clean faces. Among spectators only two values were checked, water's binding among O on Ru and CO's barrier to burning among O on Rh (with 0.44 of a layer, against the measured 0.5), and the mean absolute error was 0.18 eV (20% of the mean size) in rev-vdW-DF2, 0.33 (37%) in r²SCAN+rVV10, 0.18 (21%) in optB88-vdW and 0.27 (30%) in RPBE. These are too few for a pass.", "A lower arrangement may exist. A fragment that is no step's reactant has seldom had such a start.", "Of 161 random states and tops on covered faces, a search twice as long from another seed found one lower by over 0.1 eV for 29 (18%), by 1.12 eV at most, and only a higher one for 25. It found one for 1 of the 2 that had none.", "In 14 random cases with no spin in the narrower cells, VASP's r²SCAN+rVV10 gave the saddles' heights over their two ends within 0.008 eV of this program's on average (1.0% of their mean size), and 0.04 eV at worst."], "outcome": "The top is a saddle that was converged on DFT's forces, with a negative curvature along its mode. DFT relaxations from its two sides gave the structures before and after it. Those could stop at 0.05 eV/Å, so either may be a shelf and no true minimum.", "top_above_the_reactants_eV": {"covered": {"rev-vdW-DF2": 0.08, "r²SCAN+rVV10": 0.1, "optB88-vdW": 0.05, "RPBE": 0.05, "range": "0.05 eV, of values near zero (0.05 eV without RPBE)"}, "clean": {"rev-vdW-DF2": 0.19, "r²SCAN+rVV10": 0.18, "optB88-vdW": 0.2, "RPBE": 0.14}}, "top_above_the_free_molecule_eV": {"covered": {"rev-vdW-DF2": -1.54, "r²SCAN+rVV10": -1.58, "optB88-vdW": -1.59, "RPBE": 0.48, "range": "2.07 eV, 160% of their mean size (0.05 eV without RPBE)", "signs": "differ, but only by RPBE's"}, "clean": {"rev-vdW-DF2": -2.34, "r²SCAN+rVV10": -2.35, "optB88-vdW": -2.35, "RPBE": -1.13}}, "rise_of_the_top_from_the_clean_face_eV": {"rev-vdW-DF2": 0.8, "r²SCAN+rVV10": 0.77, "optB88-vdW": 0.76, "RPBE": 1.62, "range": "0.86 eV, 87% of their mean size (0.04 eV without RPBE)", "signs": "agree"}, "entrance": "PET-MAD pressed the molecule through the layer onto the slab and lifted it off in several ways, and DFT relaxed only the highest point of the lowest one or two, with the height of its centre held and springs that keep its bonds from stretching far, which can raise it. A point whose layer then moved by over 0.8 Å is passed over, so the easiest way in may be lower. It lay 5.8 Å from the slab, and at -0.30 eV against the free molecule in rev-vdW-DF2. So no clear barrier over the gas was seen, but the potential may hide one further in. The layer moved by up to 0.5 Å in that relaxation, so a point further in may lie higher.", "rates": {"about": "By transition-state theory, at kT/h over the highest in free energy of the top and the two sides, with no tunnelling, diffusion or count of equivalent paths. Where two fragments meet, a constant is per site, and is to be multiplied by both coverages. The adsorbate's atoms vibrate harmonically on a rigid slab, with imaginary modes and those under 50 cm⁻¹ raised to that, which understates the entropy of what is loosely bound. They leave out the layer's own vibrations and the entropy of its arrangements. The products apart have no energy here, so no rise to them is counted.", "°C": [200, 300, 400], "forward": {"rev-vdW-DF2_zero_point_change_to_the_top_eV": 0.0, "rev-vdW-DF2_prefactor_over_the_top_at_300_°C_per_s": "1.6e+12", "log10_rate_constant_per_s": {"rev-vdW-DF2": [11.4, 11.5, 11.6], "r²SCAN+rVV10": [11.2, 11.3, 11.5], "optB88-vdW": [11.6, 11.7, 11.8], "RPBE": [11.6, 11.7, 11.8], "range": [0.4, 0.4, 0.3], "range_without_RPBE": [0.4, 0.4, 0.3]}}, "from_the_gas": {"about": "Of an ideal gas that is trapped at every collision, and then either leaves or takes this step, on 15 sites a nm². It assumes a free way to where the path begins, which may be a ready hole in the layer, so the real chance may be orders of magnitude lower.", "collisions_per_site_and_s_at_10_Pa": [4000.0, 3600.0, 3400.0], "log10_chance_per_collision_if_the_way_in_is_free": {"rev-vdW-DF2": [0.0, 0.0, 0.0], "r²SCAN+rVV10": [0.0, 0.0, 0.0], "optB88-vdW": [0.0, 0.0, 0.0], "RPBE": [-10.7, -9.6, -8.8], "range": [10.7, 9.6, 8.8], "range_without_RPBE": [0.0, 0.0, 0.0]}}}, "in_rev-vdW-DF2": {"apart": {"AlI3*": "Al to 2 Al and 1 Sc; I to 1 Sc; I to 1 Al and 1 Sc"}, "along_the_path": {"before": {"eV_against_the_top_on_the_structures_mesh": -0.05, "parting_Al1–I3_Å": 3.01, "bonded": "Al to 2 Al and 1 Sc; I to 1 Sc; I to 1 Al and 1 Sc"}, "top": {"eV_against_the_top_on_the_structures_mesh": 0.0, "parting_Al1–I3_Å": 3.61, "bonded": "Al to 2 Al and 1 Sc; I to 1 Sc; I to 1 Al and 1 Sc"}, "after": {"eV_against_the_top_on_the_structures_mesh": -0.32, "parting_Al1–I3_Å": 4.87, "bonded": "Al to 2 Al and 1 Sc; I to 1 Sc; I to 2 Al and 1 Sc"}}, "at_the_top": {"bonds_to_the_slab_Å": {"Al1–Al(s)": [2.73, 2.79], "Al1–Sc(s)": [2.96], "I2–Sc(s)": [2.98], "I3–Sc(s)": [2.81], "I3–Al(s)": [3.24]}, "own_bonds_Å": {"Al1–I2": 2.75, "Al1–I4": 2.59}, "bader_charge_e": -1.17, "bader_charges_e": {"Al1": 0.73, "I2": -0.66, "I3": -0.57, "I4": -0.67}, "work_function_eV": {"the_layer_alone": 3.78, "with_it": 4.09}, "wavenumbers_cm-1": "11i 35 43 48 54 70 76 97 113 132 199 325", "to_the_nearest_spectators_Å": ["I2–H(l) 2.67", "I4–H(l) 2.86", "I2–H(l) 2.94"], "structure_Å": "Al1 0.00 0.00 1.05; I2 2.67 -0.18 1.69; I3 -2.71 2.38 1.30; I4 -0.60 0.02 3.57; Sc(s) 1.90 -0.39 -1.18; Al(s) -0.20 1.58 -1.24; Al(s) -0.87 -1.49 -1.07; Sc(s) -2.48 3.36 -1.32; Al(s) -3.09 0.50 -1.31; H(l) 4.34 -2.14 1.00; H(l) -2.79 -0.60 1.84; H(l) 5.58 -0.40 1.99"}}, "notes": ["Some of the clean face's values are from a cell of another width.", "In RPBE the reactant lies above the free molecule at this structure, so barriers and rates from that state mean little there."], "doubts": ["Some of these results are doubtful; see the notes after them."], "notes_on_the_results": {"doubts": ["AlI3*, with the layer, moves an atom of the slab by about 1.5 Å, so it doesn't simply lie on the face as that was cut.", "On PET-MAD 18 of 112 starts of AlI3* broke up, so it may split where it reaches the slab, as most of those starts put it in a ready hole in the layer. Its state is only the lowest that stayed whole.", "The top, with the layer, moves an atom of the slab by about 1.5 Å, so it doesn't simply lie on the face as that was cut."]}, "run_times": ["a search for a fragment's layers with the learned potential PET-MAD (229 atoms): 9,139 s on 16 vCPUs (AMD EPYC).", "anneals by molecular dynamics, and relaxations with a learned potential, and not DFT (177 atoms): 82 s on one shared H100.", "relaxations with a learned potential, and not DFT (177 atoms): 2 s on one shared H100.", "rev-vdW-DF2 relaxation of a slab in our DFT code, 5 runs (177 atoms): 425 to 696 s each on 16 vCPUs (AMD EPYC, Intel Xeon).", "rev-vdW-DF2 single point on a slab in our DFT code, with a search for lower electronic states, 4 runs (177 to 181 atoms): 137 to 257 s each on 16 vCPUs (AMD EPYC, Intel Xeon).", "a search for a fragment's poses with the learned potential PET-MAD (116 atoms): 979 s on 16 vCPUs (AMD EPYC).", "a search for a step's saddles with the learned potential PET-MAD, 2 runs (116 to 181 atoms): 1,966 to 3,069 s each on 16 vCPUs (AMD EPYC, Intel Xeon).", "a search for a fragment's poses among spectators with the learned potential PET-MAD (181 atoms): 3,760 s on 16 vCPUs (Intel Xeon).", "rev-vdW-DF2 search for a saddle and its ends in our DFT code, with the learned potential PET-MAD choosing the steps (181 atoms): 1,782 s on 16 vCPUs (Intel Xeon).", "r²SCAN+rVV10 single point on a slab in our DFT code, with a search for lower electronic states, 2 runs (177 to 181 atoms): 174 to 215 s each on 16 vCPUs (Intel Xeon).", "optB88-vdW single point on a slab in our DFT code, with a search for lower electronic states, 2 runs (177 to 181 atoms): 42 to 53 s each on 16 vCPUs (AMD EPYC).", "RPBE single point on a slab in our DFT code, with a search for lower electronic states, 2 runs (177 to 181 atoms): 36 to 39 s each on 16 vCPUs (AMD EPYC).", "rev-vdW-DF2 force constants of an adsorbate by finite differences in our DFT code (181 atoms): 869 s on 16 vCPUs (Intel Xeon)."]}